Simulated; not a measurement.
{"formula": "Si", "space_group": "Fd-3m", "property": "the optical frequencies, with the atoms that move in each", "method": {"name": "lattice dynamics at Γ, starting from the crystal as relaxed in vdW-DF2", "program": "VASP 6.6.1", "run_in": "vdW-DF2", "as_run": ["VASP calculated the vibrations at Γ from displacements in vdW-DF2, for the relaxed crystal."], "in_general": "The harmonic frequencies at the zone centre of the primitive cell are calculated in the ground state's own method and magnetic order, for a metal or an insulator. They leave out the longitudinal shift, anharmonicity and the rest of the zone, so they can't show that a crystal is stable. Against 15 or more crystals' measurements, r²SCAN's and HSE06's highest frequency was typically 2 or 3% off, more if soft. Our DFT code gives the force constants, or VASP the forces on displaced atoms, from which our own scripts take them. The scripts impose the crystal's symmetry and the acoustic sum rule, and find the modes."}, "notes": ["VASP calculated the vibrations at Γ from displacements in vdW-DF2, for the relaxed crystal."], "values": {"lowest_optical_vibration_at_Γ_in_cm⁻¹": 490, "highest_vibration_at_Γ_without_the_longitudinal_shift_in_cm⁻¹": 490}, "structure": {"origin_choice": 2, "cell": {"a": 5.537}, "sites": [["Si", "8a", 0.125, 0.125, 0.125]], "relaxed_in": "vdW-DF2", "starting_structure": "a measured one from the Crystallography Open Database"}, "notes_on_the_results": {"notes": ["Optical vibrations at Γ in cm⁻¹: 490 (×3).", "The root mean square of all the frequencies at Γ, with the three acoustic ones as zero, is 347 cm⁻¹."]}, "run_times": {"this_calculation": ["VASP, vdW-DF2 forces in one displaced cell for Γ phonons (2 atoms, 7×7×7 k-mesh): 18 s on 16 vCPUs (AMD EPYC)."]}}